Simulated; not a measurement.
{"formula": "Ca2RhCu2", "space_group": "Immm", "property": "relaxed structure and formation energy", "method": {"name": "r²SCAN", "program": "dft", "known_error": "On alloys and other crystals with few anions or none in our tests, it missed measured formation enthalpies by 0.05 eV per atom and volumes by 1.5% on average. Its competing phases and elements may have used any of our builds. Put on one zero, their energies agreed within 0.13 meV per atom in nine of ten, but about one magnetic run in fifty ended in another state."}, "notes": ["A learned potential took the relaxation's first steps, and DFT finished it. No distortion of lower symmetry was looked for, except any that an order of spins or orbitals brings, so the crystal may be unstable against one.", "The hull is built from a list of measured and predicted phases of these elements, in the same method. Most of those were relaxed by a learned potential and then loosely by DFT, which in a few left the potential's cell as it was.", "In our tests the cohesive energies of 22 transition metals missed by 0.4 eV per atom on average, and a compound carries its elements' errors in proportion.", "The states at the Fermi level are averaged over about 0.1 eV.", "The formation energy is relative to fcc Ca, fcc Rh and fcc Cu.", "Our list of phases has no other structure of this formula, so none was compared."], "structure": {"cell": {"a": 4.458, "b": 4.957, "c": 8.818}, "sites": [["Ca", "4i", 0, 0, 0.3083], ["Rh", "2b", 0, 0.5, 0.5], ["Cu", "4g", 0, 0.251, 0]], "relaxed_in": "r²SCAN", "before_relaxation": {"source": "a calculated one from the Alexandria database", "space_group": "Immm", "cell": {"a": 4.5, "b": 5.036, "c": 8.854}, "sites": [["Ca", "4i", 0, 0, 0.3075], ["Rh", "2b", 0, 0.5, 0.5], ["Cu", "4g", 0, 0.2514, 0]]}}, "values": {"formation_energy_eV_per_atom": -0.249, "energy_above_hull_meV_per_atom": 30, "cohesive_energy_eV_per_atom": 3.73, "band_gap_eV": 0.0, "states_at_fermi_level_per_eV_per_atom": 0.43, "unenhanced_sommerfeld_coefficient_mJ_per_K2_per_mol_of_atoms": 1.02, "density_g_per_cm3": 5.29, "volume_Å3_per_atom": 19.49, "magnetic_order": "none", "dimensions_of_bonding": 3, "is_polar": false, "nearest_neighbours_Å": {"Cu–Cu": 2.47, "Rh–Cu": 2.55, "Ca–Cu": 2.99}, "neighbours": {"Ca": "6 Cu (2 at 2.99 and 4 at 3.06 Å), 4 Rh (2 at 3.00 and 2 at 3.52 Å) and 5 Ca (1 at 3.38 and 4 at 3.49 Å)", "Rh": "4 Cu at 2.55 Å and 8 Ca (4 at 3.00 and 4 at 3.52 Å) [distorted icosahedron]", "Cu": "2 Cu at 2.47 and 2.49 Å, 2 Rh at 2.55 Å and 6 Ca (2 at 2.99 and 4 at 3.06 Å)"}, "lowest_mixture_of_other_formulas": [{"formula": "Ca2RhCu3", "space_group": "R-3m", "share_of_atoms": 0.75, "formation_energy_eV_per_atom": -0.259, "structure_is_from": "Alexandria"}, {"formula": "Ca5Rh2", "space_group": "C2/c", "share_of_atoms": 0.175, "formation_energy_eV_per_atom": -0.333, "structure_is_from": "Alexandria"}, {"formula": "CaRhCu", "space_group": "Imma", "share_of_atoms": 0.075, "formation_energy_eV_per_atom": -0.35, "structure_is_from": "Alexandria"}], "energy_above_that_mixture_meV_per_atom": 30}, "notes_on_the_results": {"notes": ["The relaxed crystal is itself among the listed phases, one from Alexandria.", "No lower state came from starting with parallel or opposed spins."]}, "run_times": {"relaxation_and_ground_state": ["The learned potential PET-MAD, first guess at the structure, which DFT may not use (5 atoms): 12 s on 4 vCPUs (AMD EPYC).", "r²SCAN single point, 8 runs: from 7 s (5 atoms, 384 k-points, light settings) to 19 s (10 atoms, 160 k-points, spin-polarised, light settings) on 4 vCPUs (AMD EPYC), summing to 89 s.", "r²SCAN single point, 3 runs (10 atoms, 192 k-points, spin-polarised, light settings): 10 s each on 16 vCPUs (AMD EPYC), summing to 30 s.", "r²SCAN relaxation (5 atoms, 432 k-points, 5 steps): 17 s on 4 vCPUs (AMD EPYC).", "r²SCAN single point with band energies (5 atoms, 576 k-points, bands at 369 k-points): 18 s on 4 vCPUs (AMD EPYC).", "Together these used 17 vCPU-minutes."]}}